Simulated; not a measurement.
{"formula": "KIn(C2O4)2·4H2O", "space_group": "I4_1/a", "property": "band gap under pressure", "method": {"name": "r²SCAN+rVV10, from cells of slightly less and more volume with the shape and atoms relaxed, at 0 K", "program": "dft", "known_error": "In our tests of r²SCAN on nine mostly stiff crystals without moments, the gap's dE/d ln V was on average 1.0 eV from the measured one and its dE/dP 7 meV per GPa, though a soft crystal's error per GPa can be many times that."}, "notes": ["The remaining notes are on the crystal's structure and ground state.", "The gap in r²SCAN+rVV10 is typically 20 to 30% too narrow, by our tests."], "caution": "Some of these results are doubtful; see the notes after them.", "structure": {"origin_choice": 2, "cell": {"a": 11.044, "c": 8.723}, "sites": [["K", "4a", 0, 0.25, 0.125], ["In", "4b", 0, 0.25, 0.625], ["H", "16f", 0.0906, 0.011, 0.8646], ["H", "16f", 0.17, 0.5006, 0.988], ["C", "16f", 0.0028, 0.4768, 0.4174], ["O", "16f", 0.0008, 0.0554, 0.6878], ["O", "16f", 0.0095, 0.3654, 0.3997], ["O", "16f", 0.148, 0.4587, 0.0832]], "relaxed_in": "r²SCAN+rVV10", "starting_structure": "a measured one from the Crystallography Open Database"}, "values": {"gap_slope_with_pressure_meV_per_GPa": 5.9, "gap_slope_with_log_volume_eV": -0.23, "least_direct_gap_slope_with_log_volume_eV": -0.35, "hydrostatic_bulk_modulus_GPa": 38.6}, "ground_state": {"method": "r²SCAN+rVV10", "program": "dft", "energy_above_hull_meV_per_atom": 38, "band_gap_eV": 4.11, "magnetic_order": "none"}, "notes_on_the_results": {"notes": ["With 2% less and more volume (steps of 0.02 in ln V), and the shape and atoms relaxed, the pressure changes by +0.81 and −0.73 GPa, which is a bulk modulus of 38.6 GPa. Each 1% of volume changes a by 0.18% and c by 0.64%.", "The r²SCAN+rVV10 gap changes by +5 meV when squeezed and by −5 meV when stretched, so dE/d ln V is −0.23 eV and dE/dP is 5.9 meV per GPa.", "The least direct gap changes by +7 meV when squeezed and by −7 meV when stretched, so its dE/d ln V is −0.35 eV and its dE/dP is 9.1 meV per GPa.", "In this method a strain lowers the structure's energy, so it is mechanically unstable, and these results are for it with its symmetry kept.", "A slope of under 1 eV in the volume is within the method's error, so even its sign is unsure."]}, "run_times": {"this_property": ["r²SCAN+rVV10 relaxation in a fixed cell, 5 runs (52 atoms, 96 k-points): from 24 s (4 steps) to 40 s (6 steps) on 16 vCPUs (AMD EPYC), summing to 2.5 min.", "r²SCAN+rVV10 single point with band energies, 3 runs (52 atoms, 3×3×3 k-mesh): from 10 s (bands at 10 k-points) to 15 s (bands at 33 k-points) on 16 vCPUs (AMD EPYC), summing to 36 s.", "Together these used 50 vCPU-minutes."]}}